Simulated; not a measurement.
{"formula": "Ba3Pb2BiO9", "space_group": "P-1", "property": "plasma frequency and Fermi velocity", "method": {"name": "r²SCAN", "program": "The DFT code and BoltzTraP2 26.3.1", "known_error": "In our tests on 28 metals, its plasma frequencies missed the measured ones by 13% in the median and were mostly too high, most of all in the magnets Fe and FeSn, at 1.7 and 2.6 times the measured."}, "notes": ["BoltzTraP2 interpolated the bands from 626 irreducible k-points. The sums over the Fermi surface are at 300 K, without spin–orbit coupling. The plasma frequency is Drude's, unscreened. All electrons are taken to have one mean free path λ, which isn't calculated. Correlations that make electrons heavier are left out."], "caution": "The crystal's structure or ground state is in some doubt; see the notes after the results.", "structure": {"cell": {"a": 6.084, "b": 6.086, "c": 13.67, "alpha": 77.36, "beta": 77.33, "gamma": 89.84}, "sites": [["Ba", "2i", 0.0795, 0.5803, 0.8365], ["Ba", "2i", 0.2522, 0.7521, 0.4993], ["Ba", "2i", 0.4152, 0.9138, 0.1649], ["Pb", "1a", 0, 0, 0], ["Pb", "1e", 0.5, 0.5, 0], ["Pb", "2i", 0.3338, 0.3337, 0.3325], ["Bi", "2i", 0.1663, 0.1668, 0.6666], ["O", "2i", 0.0392, 0.5449, 0.3487], ["O", "2i", 0.0613, 0.1086, 0.8307], ["O", "2i", 0.1161, 0.0437, 0.3347], ["O", "2i", 0.211, 0.288, -0.0002], ["O", "2i", 0.2715, 0.2265, 0.5012], ["O", "2i", 0.2936, 0.7948, 0.9862], ["O", "2i", 0.3717, 0.8779, 0.6796], ["O", "2i", 0.3911, 0.4417, 0.1669], ["O", "2i", 0.4496, 0.3784, 0.6658]], "relaxed_in": "r²SCAN", "starting_structure": "a calculated one from the Materials Project"}, "values": {"plasma_frequency_eV": 2.85, "rms_fermi_velocity_1e5_m_per_s": 8.69, "resistivity_times_mean_free_path_1e-16_ohm_m2": 54.3, "lowest_plasma_frequency_eV": 2.64, "highest_plasma_frequency_eV": 3.01, "resistivity_times_mean_free_path_along_best_axis_1e-16_ohm_m2": 49.3, "resistivity_times_mean_free_path_along_worst_axis_1e-16_ohm_m2": 62.1}, "ground_state": {"method": "r²SCAN", "program": "dft", "energy_above_hull_meV_per_atom": 0, "magnetic_order": "none"}, "notes_on_the_results": {"notes": ["The plasma frequency is 3.01 eV at 5° from b, 2.88 at 6° from a and 2.64 at 5° from the normal to the ab plane, with a root mean square of 2.85. On their own k-mesh, these sums have 0.066 states per eV and atom at the Fermi level.", "The resistivity times λ is 49.3 × 10⁻¹⁶ Ω m² at 8° from b, 53.0 at 9° from a and 62.1 at 7° from the normal to the ab plane, with a harmonic mean of 54.3.", "The remaining notes are on the crystal's structure and ground state.", "By the formula's charges, its Bi has a partly filled s shell, so in the real crystal those ions may split into two valences and open a gap. In our tests BaBiO₃, SrBiO₃ and BiO₂ were metals with one Bi site, but had gaps in lower forms with two."]}, "run_times": {"this_property": ["r²SCAN single point with band energies, 5 runs (30 atoms, 120 k-points): from 35 s (bands at 85 k-points) to 3.4 min (bands at 626 k-points) on 16 vCPUs, summing to 7.7 min.", "BoltzTraP2, band interpolation and Boltzmann transport, 3 runs (30 atoms, 3 bands): from 3 s (85 irreducible k-points) to 4 s (626 irreducible k-points) on 4 vCPUs (Intel Xeon), summing to 10 s.", "Together these used 2.1 vCPU-hours."]}}